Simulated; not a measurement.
{"series": "Wet etching by H₂SO₅, as an oxidant, with 3 further water molecules: A bond on an edge of a ten-atom cage cut from silicon and capped with H, as on a (100) face", "what_changes": "the centre's groups", "about": "These values are gathered from the members' own records, and the series may have further members that aren't given here. A pair of members is compared in the methods that have both. The methods disagree on it if two put it in opposite orders, each by more than any stated margin, and it's otherwise too close to tell if one is within that margin. Signs are counted likewise. A percentage is null where the mean size is within the margin. Agreement between methods doesn't show that they're right.", "quantities": [{"quantity": "the free-energy barrier at 25 °C, in kJ/mol, as the largest rise from the separate reactants, their complex or an intermediate", "methods_and_checks": ["Each cluster is a free molecule, whose name gives the bond that breaks after a dash, or as atoms 1 and 2 of its SMILES, and one step's rate isn't a film's etch rate. The functionals' values are def2-TZVPD single points by PySCF 2.15.1, in SMD water unless another continuum is named, on B3LYP-D4's structures, which a learned potential proposed, and with B3LYP-D4's vibrations. Any CCSD(T) is Psi4 1.11's DLPNO, with MP2's correction to the basis limit and ωB97M-V's solvation. The separate reactants are the cluster alone, and the etchant with its waters, each at 1 mol/L but for water, which is pure. Every method's barrier is along the path whose top is the lowest found by ωB97M-V, though it may start from a minimum beside that path, and every method's highest free energy is on that same path, which needn't be the lowest by the other methods. These calculations missed their check against measurements. ωB97M-V's barriers are 13 kJ/mol (17%) off on average for molecules in water, and order 49 of 53 clearly different pairs rightly, but its differences are about as far off as the measured ones are large. Against films' etch rates it's 27 kJ/mol (30%) off for Si, Ge and their compounds, and 44 (54%) too low for metals' oxides. It orders only 24 of 35 clear pairs of films rightly, and wrongly makes nitride faster than silica in dilute HF, and Ge slower than Si in H₂O₂.", "In our oxidations by peroxides, ωB97M-V is on average 14 kJ/mol (about 12% of the barrier) above CCSD(T) at 100 highest saddles whose O–O is over 1.7 Å, by up to 49, but on average level with it at 292 shorter ones. So a barrier with a long O–O is probably too high, and its choice between two mechanisms with unlike O–O lengths is unreliable.", "The products' complex is the lowest oxidised form that was found, which may lie further steps beyond the last saddle.", "The etchant's parts start together, and the cost of bringing them together from a dilute bath is left out."], "members": [{"member": "SiH₂–Si on an edge of a ten-atom cage cut from silicon and capped with H, as on a (100) face", "note": "Oxidation in one step. Its zero leaves out the coming together of HSO₅⁻ and H₃O⁺ from a dilute bath, whose free energy is +20 kJ/mol by ωB97M-V at 1 mol/L, from three waters round each. Its record lists a doubt.", "ωB97M-V": 142.8, "PBE0-D3(BJ)": 125.8, "LC-ωPBE-D3(BJ)": 160.5, "ωB97M-V in C-PCM": 164.6}, {"member": "SiH(OH)–Si on an edge of a ten-atom cage cut from silicon and capped with H, as on a (100) face", "note": "Oxidation in several steps. Its zero leaves out the coming together of HSO₅⁻ and H₃O⁺ from a dilute bath, whose free energy is +20 kJ/mol by ωB97M-V at 1 mol/L, from three waters round each.", "ωB97M-V": 104.0, "PBE0-D3(BJ)": 91.0, "LC-ωPBE-D3(BJ)": 116.2, "ωB97M-V in C-PCM": 118.2}, {"member": "SiHF–Si on an edge of a ten-atom cage cut from silicon and capped with H, as on a (100) face", "note": "Oxidation in several steps. Its zero leaves out the coming together of HSO₅⁻ and H₃O⁺ from a dilute bath, whose free energy is +20 kJ/mol by ωB97M-V at 1 mol/L, from three waters round each.", "ωB97M-V": 91.3, "PBE0-D3(BJ)": 89.2, "r²SCAN-D4": 82.8, "LC-ωPBE-D3(BJ)": 105.6, "ωB97M-V in C-PCM": 113.8}, {"member": "Si(OH)₂–Si on an edge of a ten-atom cage cut from silicon and capped with H, as on a (100) face", "note": "Oxidation in several steps. Its zero leaves out the coming together of HSO₅⁻ and H₃O⁺ from a dilute bath, whose free energy is +20 kJ/mol by ωB97M-V at 1 mol/L, from three waters round each.", "ωB97M-V": 80.0, "PBE0-D3(BJ)": 71.7, "r²SCAN-D4": 62.8, "LC-ωPBE-D3(BJ)": 95.6, "ωB97M-V in C-PCM": 86.5}, {"member": "Si(OH)F–Si on an edge of a ten-atom cage cut from silicon and capped with H, as on a (100) face", "note": "Oxidation in several steps. Its zero leaves out the coming together of HSO₅⁻ and H₃O⁺ from a dilute bath, whose free energy is +20 kJ/mol by ωB97M-V at 1 mol/L, from three waters round each. Its record lists a doubt.", "ωB97M-V": 70.2, "PBE0-D3(BJ)": 65.6, "r²SCAN-D4": 54.7, "LC-ωPBE-D3(BJ)": 83.9, "ωB97M-V in C-PCM": 91.5}, {"member": "SiF₂–Si on an edge of a ten-atom cage cut from silicon and capped with H, as on a (100) face", "note": "Oxidation in several steps. Its zero leaves out the coming together of HSO₅⁻ and H₃O⁺ from a dilute bath, whose free energy is +20 kJ/mol by ωB97M-V at 1 mol/L, from three waters round each.", "ωB97M-V": 82.0, "PBE0-D3(BJ)": 78.1, "r²SCAN-D4": 69.1, "LC-ωPBE-D3(BJ)": 95.6, "ωB97M-V in C-PCM": 111.4}]}, {"quantity": "the path's highest free energy above the separate reactants at 25 °C, in kJ/mol", "methods_and_checks": ["Each cluster is a free molecule, whose name gives the bond that breaks after a dash, or as atoms 1 and 2 of its SMILES, and one step's rate isn't a film's etch rate. The functionals' values are def2-TZVPD single points by PySCF 2.15.1, in SMD water unless another continuum is named, on B3LYP-D4's structures, which a learned potential proposed, and with B3LYP-D4's vibrations. Any CCSD(T) is Psi4 1.11's DLPNO, with MP2's correction to the basis limit and ωB97M-V's solvation. The separate reactants are the cluster alone, and the etchant with its waters, each at 1 mol/L but for water, which is pure. Every method's barrier is along the path whose top is the lowest found by ωB97M-V, though it may start from a minimum beside that path, and every method's highest free energy is on that same path, which needn't be the lowest by the other methods. These calculations missed their check against measurements. ωB97M-V's barriers are 13 kJ/mol (17%) off on average for molecules in water, and order 49 of 53 clearly different pairs rightly, but its differences are about as far off as the measured ones are large. Against films' etch rates it's 27 kJ/mol (30%) off for Si, Ge and their compounds, and 44 (54%) too low for metals' oxides. It orders only 24 of 35 clear pairs of films rightly, and wrongly makes nitride faster than silica in dilute HF, and Ge slower than Si in H₂O₂.", "In our oxidations by peroxides, ωB97M-V is on average 14 kJ/mol (about 12% of the barrier) above CCSD(T) at 100 highest saddles whose O–O is over 1.7 Å, by up to 49, but on average level with it at 292 shorter ones. So a barrier with a long O–O is probably too high, and its choice between two mechanisms with unlike O–O lengths is unreliable.", "The products' complex is the lowest oxidised form that was found, which may lie further steps beyond the last saddle.", "The etchant's parts start together, and the cost of bringing them together from a dilute bath is left out."], "members": [{"member": "SiH₂–Si on an edge of a ten-atom cage cut from silicon and capped with H, as on a (100) face", "ωB97M-V": 142.8, "PBE0-D3(BJ)": 125.8, "LC-ωPBE-D3(BJ)": 160.5, "ωB97M-V in C-PCM": 164.6}, {"member": "SiH(OH)–Si on an edge of a ten-atom cage cut from silicon and capped with H, as on a (100) face", "ωB97M-V": 104.0, "PBE0-D3(BJ)": 91.0, "LC-ωPBE-D3(BJ)": 116.2, "ωB97M-V in C-PCM": 118.2}, {"member": "SiHF–Si on an edge of a ten-atom cage cut from silicon and capped with H, as on a (100) face", "ωB97M-V": 91.3, "PBE0-D3(BJ)": 89.2, "r²SCAN-D4": 82.8, "LC-ωPBE-D3(BJ)": 105.6, "ωB97M-V in C-PCM": 113.8}, {"member": "Si(OH)₂–Si on an edge of a ten-atom cage cut from silicon and capped with H, as on a (100) face", "ωB97M-V": 80.0, "PBE0-D3(BJ)": 71.7, "r²SCAN-D4": 62.8, "LC-ωPBE-D3(BJ)": 95.6, "ωB97M-V in C-PCM": 86.5}, {"member": "Si(OH)F–Si on an edge of a ten-atom cage cut from silicon and capped with H, as on a (100) face", "ωB97M-V": 70.2, "PBE0-D3(BJ)": 65.6, "r²SCAN-D4": 54.7, "LC-ωPBE-D3(BJ)": 83.9, "ωB97M-V in C-PCM": 91.5}, {"member": "SiF₂–Si on an edge of a ten-atom cage cut from silicon and capped with H, as on a (100) face", "ωB97M-V": 82.0, "PBE0-D3(BJ)": 78.1, "r²SCAN-D4": 69.1, "LC-ωPBE-D3(BJ)": 95.6, "ωB97M-V in C-PCM": 111.4}]}, {"quantity": "the free energy of the whole reaction with the neutral reagent, between separate molecules with no explicit water at 25 °C, in kJ/mol", "methods_and_checks": ["Each cluster is a free molecule, whose name gives the bond that breaks after a dash, or as atoms 1 and 2 of its SMILES, and one step's rate isn't a film's etch rate. The functionals' values are def2-TZVPD single points by PySCF 2.15.1, in SMD water unless another continuum is named, on B3LYP-D4's structures, which a learned potential proposed, and with B3LYP-D4's vibrations. Any CCSD(T) is Psi4 1.11's DLPNO, with MP2's correction to the basis limit and ωB97M-V's solvation. The separate reactants are the cluster alone, and the etchant with its waters, each at 1 mol/L but for water, which is pure.", "Against eight measured equilibria, ωB97M-V's net reactions are 28 kJ/mol (109%) too favourable for the four in which HF replaces a borate's OH, and 6 (47%) off on average for the rest."], "members": [{"member": "SiH₂–Si on an edge of a ten-atom cage cut from silicon and capped with H, as on a (100) face", "ωB97M-V": -485.6, "PBE0-D3(BJ)": -460.4, "r²SCAN-D4": -467.6, "LC-ωPBE-D3(BJ)": -477.9, "CCSD(T)": -488.1, "ωB97M-V in C-PCM": -486.8}, {"member": "SiH(OH)–Si on an edge of a ten-atom cage cut from silicon and capped with H, as on a (100) face", "ωB97M-V": -521.5, "PBE0-D3(BJ)": -494.2, "r²SCAN-D4": -502.3, "LC-ωPBE-D3(BJ)": -513.2, "CCSD(T)": -524.0, "ωB97M-V in C-PCM": -522.6}, {"member": "SiHF–Si on an edge of a ten-atom cage cut from silicon and capped with H, as on a (100) face", "ωB97M-V": -522.4, "PBE0-D3(BJ)": -496.2, "r²SCAN-D4": -504.2, "LC-ωPBE-D3(BJ)": -514.5, "CCSD(T)": -525.8, "ωB97M-V in C-PCM": -523.6}, {"member": "Si(OH)₂–Si on an edge of a ten-atom cage cut from silicon and capped with H, as on a (100) face", "ωB97M-V": -537.4, "PBE0-D3(BJ)": -513.3, "r²SCAN-D4": -522.3, "LC-ωPBE-D3(BJ)": -530.0, "CCSD(T)": -542.3, "ωB97M-V in C-PCM": -538.1}, {"member": "Si(OH)F–Si on an edge of a ten-atom cage cut from silicon and capped with H, as on a (100) face", "ωB97M-V": -539.1, "PBE0-D3(BJ)": -513.9, "r²SCAN-D4": -522.8, "LC-ωPBE-D3(BJ)": -531.5, "CCSD(T)": -543.9, "ωB97M-V in C-PCM": -540.3}, {"member": "SiF₂–Si on an edge of a ten-atom cage cut from silicon and capped with H, as on a (100) face", "ωB97M-V": -541.2, "PBE0-D3(BJ)": -515.6, "r²SCAN-D4": -523.7, "LC-ωPBE-D3(BJ)": -534.0, "CCSD(T)": -546.1, "ωB97M-V in C-PCM": -542.4}], "agreement": {"margin": 4.0, "all methods": {"on_each_member's_sign": {"agree": 6, "disagree": 0}, "on_each_pair's_order": {"agree": 11, "disagree": 0, "too_close_to_tell": 4}}, "PBE0-D3(BJ) against ωB97M-V": {"on_each_member's_sign": {"agree": 6, "disagree": 0}, "on_each_pair's_order": {"agree": 11, "disagree": 0, "too_close_to_tell": 4}, "mean_difference": 25.6, "mean_absolute_difference_as_percent_of_the_mean_size": 4.9, "mean_absolute_difference_in_changes_between_members_as_percent_of_their_mean_size": 5.6}, "r²SCAN-D4 against ωB97M-V": {"on_each_member's_sign": {"agree": 6, "disagree": 0}, "on_each_pair's_order": {"agree": 11, "disagree": 0, "too_close_to_tell": 4}, "mean_difference": 17.4, "mean_absolute_difference_as_percent_of_the_mean_size": 3.3, "mean_absolute_difference_in_changes_between_members_as_percent_of_their_mean_size": 7.7}, "LC-ωPBE-D3(BJ) against ωB97M-V": {"on_each_member's_sign": {"agree": 6, "disagree": 0}, "on_each_pair's_order": {"agree": 11, "disagree": 0, "too_close_to_tell": 4}, "mean_difference": 7.68, "mean_absolute_difference_as_percent_of_the_mean_size": 1.5, "mean_absolute_difference_in_changes_between_members_as_percent_of_their_mean_size": 2.1}, "CCSD(T) against ωB97M-V": {"on_each_member's_sign": {"agree": 6, "disagree": 0}, "on_each_pair's_order": {"agree": 11, "disagree": 0, "too_close_to_tell": 4}, "mean_difference": -3.83, "mean_absolute_difference_as_percent_of_the_mean_size": 0.7, "mean_absolute_difference_in_changes_between_members_as_percent_of_their_mean_size": 6.0}, "ωB97M-V in C-PCM against ωB97M-V": {"on_each_member's_sign": {"agree": 6, "disagree": 0}, "on_each_pair's_order": {"agree": 11, "disagree": 0, "too_close_to_tell": 4}, "mean_difference": -1.1, "mean_absolute_difference_as_percent_of_the_mean_size": 0.2, "mean_absolute_difference_in_changes_between_members_as_percent_of_their_mean_size": 0.8}}}]}